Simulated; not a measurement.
{"material": "amorphous In₇₈Zn₁₃Sn₉ oxide", "nominal_atomic_percent": {"In": 31.45, "O": 59.68, "Sn": 3.63, "Zn": 5.24}, "how_its_cells_were_made": "The learned potential PET-MAD-S 1.6 cooled 6 melts of about 102 atoms (starting temperature 3300 to 3700 K) at 72 to 230 K/ps, with its pressure corrected to DFT's, to 45% of their starting temperature, and then to 300 K in a few ps. VASP, in r²SCAN+rVV10 without spin, then relaxed each glass's atoms and volume at 0 K. Springs kept the hot anions from pairing. So fast a quench leaves more disorder than a real glass has, and the composition may really crystallise or unmix.", "cell": "Number 5 of 6. One cell's values scatter about the glass's.", "atoms_in_the_cell": {"In": 32, "O": 60, "Sn": 3, "Zn": 6}, "structure": {"method": "A learned potential's quench, last relaxed in r²SCAN+rVV10 by our DFT code.", "cubic_cell_side_angstrom": 10.901, "positions_angstrom": {"In": [[6.02, 10.4, 7.28], [1.35, 5.18, 8.47], [10.86, 2.29, 6.73], [0.04, 10.01, 4.43], [4.43, 4.47, 2.78], [8.97, 3.34, 9.39], [9.33, 9.55, 7.17], [3.7, 2.4, 8.4], [6.51, 1.3, 9.86], [10.19, 2.19, 1.61], [6.07, 7.14, 3.04], [3.66, 7.27, 0.49], [0.26, 7.85, 10.15], [3.97, 9.51, 4.5], [3.74, 1.85, 1.12], [9.27, 5.98, 7.36], [5.07, 10.01, 1.63], [8.98, 5.22, 1.08], [9.4, 10.86, 10.13], [7.68, 4.25, 4.25], [5.25, 1.85, 4.72], [1.67, 4.61, 0.64], [1.06, 1.87, 9.63], [1.54, 7.89, 6.79], [1.99, 7.0, 3.52], [4.03, 5.14, 5.76], [5.71, 4.8, 10.71], [3.38, 10.06, 9.54], [6.73, 8.16, 9.47], [0.15, 4.12, 4.05], [1.95, 1.59, 3.69], [6.45, 3.74, 7.45]], "O": [[2.48, 9.44, 7.81], [4.79, 9.04, 10.71], [9.49, 3.24, 5.29], [10.05, 9.5, 0.8], [7.57, 2.11, 8.31], [7.45, 10.26, 9.24], [8.31, 5.97, 5.48], [10.15, 0.38, 6.01], [1.02, 8.81, 2.93], [0.12, 6.91, 8.14], [10.5, 3.82, 0.01], [4.21, 8.34, 2.65], [1.3, 2.83, 5.2], [6.31, 3.18, 2.96], [8.13, 0.81, 3.46], [9.3, 3.85, 2.7], [6.21, 8.39, 4.78], [2.88, 5.07, 4.11], [2.1, 10.68, 4.82], [0.34, 0.8, 0.31], [10.57, 4.18, 7.77], [5.66, 1.02, 0.85], [1.95, 9.03, 10.89], [2.92, 0.1, 1.97], [7.59, 4.04, 0.15], [0.2, 0.61, 2.89], [2.92, 7.87, 5.2], [7.96, 7.37, 10.85], [6.92, 2.7, 5.61], [0.21, 6.14, 4.26], [4.43, 3.17, 6.53], [7.65, 10.46, 5.99], [3.82, 2.38, 3.3], [4.51, 0.16, 5.95], [5.0, 6.55, 9.83], [7.91, 4.91, 8.45], [1.85, 6.33, 10.16], [2.49, 6.15, 1.75], [7.0, 9.08, 2.09], [4.88, 0.53, 8.66], [2.96, 1.12, 10.21], [5.29, 6.01, 1.49], [1.15, 3.19, 2.23], [3.83, 3.87, 0.83], [1.88, 1.59, 7.66], [5.61, 5.73, 7.0], [5.43, 8.49, 7.84], [10.4, 9.48, 8.96], [2.19, 3.62, 9.54], [5.49, 10.83, 3.58], [8.46, 1.46, 0.42], [10.12, 1.61, 8.77], [10.65, 8.48, 5.87], [8.16, 6.52, 2.69], [9.13, 8.92, 3.64], [10.34, 6.81, 0.95], [5.36, 3.25, 9.34], [5.71, 5.42, 4.27], [8.12, 7.83, 7.6], [2.76, 6.11, 7.25]], "Sn": [[8.83, 8.15, 1.6], [1.09, 10.17, 1.46], [7.35, 9.95, 3.99]], "Zn": [[4.37, 6.86, 8.07], [9.49, 7.12, 4.43], [6.74, 7.18, 6.28], [8.53, 1.48, 5.29], [2.58, 0.11, 6.66], [7.21, 1.81, 1.98]]}}, "density": {"method": "The volume that VASP's r²SCAN+rVV10 gave after the learned potential's quench.", "known_error": "It was 4% from the measured density (root mean square) in 45 oxide glasses and dense films.", "g_per_cm3": 6.9}, "thermal_conductivity": {"method": "Calculated by the harmonic theory of Allen and Feldman, in r²SCAN+rVV10 without spin, by our plane-wave PAW DFT code. That relaxed the cell's atoms again at its volume, to 0.003 eV/Å, and found its force constants by perturbation theory, at 500 eV and Γ. They were interpolated to 4×4×4 wavevectors, with the long-ranged forces of the Born charges. A mode's diffusivity sums its couplings to the others by the heat flux, and we gave that sum's delta function a Gaussian's standard deviation of 1 meV, which is four spacings of the lower half of the modes. The modes have Bose–Einstein statistics, and the structure is frozen at every temperature. Anharmonicity, the long free paths of sound waves, any electrons' heat and a film's interfaces are left out.", "known_error": "It usually reads low, and it failed its check on films. For about 55 bulk oxide glasses at room temperature, it gave a median 0.8 of the measured value, and 0.65 to 1.1 for eight in ten. About a quarter of those were measured as diffusivities, which we multiplied by our own heat capacities. For 19 oxide and nitride films the median was 0.8 too, but that range was 0.5 to 1.6, and it predicted the changes between one laboratory's films no better than assuming none. In–Zn and In–Ga–Zn oxides read 0.45 to 0.75, and no oxide of Hf or Zr could be checked. Other temperatures are nearly unchecked, and the cold values can be much lower still, as Si₃N₄'s was at 100 K.", "at_300_k_w_per_m_k": 0.835, "along_x_y_and_z_at_300_k_w_per_m_k": [0.812, 0.856, 0.838], "by_temperature_w_per_m_k": {"100 K": 0.469, "150 K": 0.617, "200 K": 0.719, "250 K": 0.788, "300 K": 0.835, "400 K": 0.891, "500 K": 0.92, "600 K": 0.938}}, "dielectric_response": {"method": "Perturbation theory in r²SCAN+rVV10 by our DFT code, on a shifted 2×2×2 mesh, with the ions' part from the harmonic modes at Γ. One soft mode can dominate that part in a cell.", "known_error": "These weren't themselves checked against measurements. In 356 oxide cells both constants were a median 2% above those of a method in VASP, whose static constant erred by about 25% against measured oxides. That one was 1.6 to 1.8 times too high for five of nine films with much La or Zr, and only 0.4 to 0.6 of the four highest measured constants, those of Nb₂O₅, SrTa₂O₆, LaLuO₃ and a bismuth borate.", "electronic_dielectric_constant": 4.6, "static_dielectric_constant": 17.7, "mean_born_charges_e": {"In": 3.28, "O": -2.17, "Sn": 3.99, "Zn": 2.18}}, "notes_on_the_results": {"remarks": ["3 of the 6 melts showed Bragg peaks at first, and ended amorphous only when cooled again, faster."]}, "run_times": ["r²SCAN+rVV10 relaxation, perturbation theory with a field and Allen–Feldman sums in our DFT code (101 atoms): 792 s on 16 vCPUs (AMD EPYC)."]}